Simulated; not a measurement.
{"formula": "VTe2", "space_group": "C2/m", "property": "Bader charges", "method": {"name": "r²SCAN+rVV10, with Bader's analysis of the density", "program": "our DFT code", "known_error": "In our tests on over 100 crystals, our DFT code's and VASP's mean charges of an element differed by 0.01 e in the median, and by about 0.3 e at most, in perchlorates, where our DFT code's match a calculation with all the electrons."}, "notes": ["Sites are numbered by element in the order of the structure's list, and are given only where an element's atoms differ by 0.05 e or more.", "A Bader charge is not an oxidation state: in a salt it's usually smaller, and in an alloy it also counts how the atoms share the space.", "Our own script averages the atoms' charges, and gives any maximum of the density on a bond between two like atoms of a non-metal or metalloid to those atoms.", "Electrons between the atoms, as in an electride, count as an atom's unless the density has a maximum there.", "The values leave out spin–orbit coupling.", "The remaining notes are on the crystal's structure and ground state.", "A crystal with this formula and space group has been made, but this one began from another, predicted structure, and needn't have the same arrangement of atoms.", "r²SCAN+rVV10 can give a metal moments that are too large, or that the real one lacks, and can choose the wrong order.", "r²SCAN's large moments on V made several metals' volumes over 5% too large in our tests."], "caution": "The crystal's structure or ground state is in some doubt; see the notes after the results.", "structure": {"cell": {"a": 14.318, "b": 3.63, "c": 6.629, "beta": 115.93}, "sites": [["V", "4i", 0.2459, 0, 0.2815], ["Te", "4i", 0.1384, 0, 0.8185], ["Te", "4i", 0.3906, 0, 0.707]], "relaxed_in": "r²SCAN+rVV10", "starting_structure": "a calculated one from the Alexandria database"}, "values": {"mean_charges_e": {"V": 1.12, "Te": -0.56}, "charges_of_unlike_sites_e": {"Te1": -0.52, "Te2": -0.6}, "mean_basin_volumes_Å3": {"V": 11.4, "Te": 33.0}}, "ground_state": {"method": "r²SCAN+rVV10", "program": "our DFT code", "energy_above_hull_meV_per_atom": 85, "magnetic_order": "ferromagnetic", "kind_of_order_is_decided_in_this_method": false}, "notes_on_the_results": {"notes": ["The remaining notes are on the crystal's structure and ground state.", "The crystal lies 85 meV per atom above another structure of this formula, one built by analogy with a form of MnTe₂, in space group Pa-3.", "The magnetic order is undecided, since the lowest states are too close to rank with confidence."]}, "run_times": {"this_property": ["Our DFT code, r²SCAN+rVV10 single point with Bader charges (6 atoms, 648 k-points, spin-polarised): 35 s on 16 vCPUs (AMD EPYC)."]}}